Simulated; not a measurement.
{"material": "amorphous SiO₂/largely crystalline HfO₂ with an oxide layer of 75% Y and 25% Ti", "family": "dipole layers between amorphous silica and largely crystalline hafnia", "design": {"dopant": "Ti", "codopant": "Y", "share": 75}, "added_cations_1e14_per_cm2": {"Ti": 1.81, "Y": 5.44}, "method": "Learned potentials made this structure. NEP89 quenched the two films, and PET-MAD relaxed them, and then, with every mass set to 25 u, melted the middle of the stack at 5000 K, held it at 3200 K for 4.5 ps, cooled it to 1400 K in 9 ps and then to 100 K, and relaxed it. r²SCAN at 500 eV (PAW, Γ point, dipole correction) then relaxed it for up to 12 steps, towards 0.12 eV/Å. Atoms tagged 0 stayed where the potentials put them, and those tagged 2 moved as one body. The undoped stacks' and crystalline oxides' values were calculated beforehand in the DFT code, with the same PAW files. A threshold shift is the vacuum step of a blank, which is the same stack with a layer of HfO₂, less this stack's.", "check_against_measurements": "This method missed its check: for six elements, differences between mean shifts were 0.32 V off, where 0.25 was allowed and predicting no change gives 0.44. That supports a large change's direction, and not its size. The other quantities are unchecked. Measured with Ti alone, in other stacks: about +0.25 V for 1 nm of its oxide (Maeng et al., Applied Physics Letters 96, 082905, 2010). Measured with Y alone, in other stacks: −0.14 V for 0.1 nm of its oxide, and −0.22 V for 0.7 nm (Zheng et al., IEEE Transactions on Electron Devices, 2022).", "limits": "There is no silicon channel, gate metal or fixed charge, and the layer was put at the interface by hand. The potentials have no explicit long-range electrostatics. PET-MAD's energies favour large dipoles more than r²SCAN's do, so it probably exaggerates differences between layers. The slab's free faces can set its gap. The melt's height is fixed by an assumed volume for each oxide, which the added thickness mostly repeats.", "note": "This is one small glass. Its step scatters from glass to glass by 0.6 to 1.2 V, depending on the layer, so only the mean of many is a prediction. A state's shares are as the DFT code divides it among the atoms, and another division would give other shares.", "zero_of_the_shifts": "The blank only adds HfO₂ to HfO₂, which should shift nothing, yet its vacuum step lies 0.26 ± 0.05 V from that of the stack with no layer, for an unknown cause. So the zero of these shifts is unsure by about that much, and those from the blank were mostly more negative than the measured ones. This layer's mean shift is negative from the blank and positive from the stack with no layer, so the calculation doesn't show which way it moves a threshold.", "threshold_shift_of_all_cells_V": {"mean": -0.217, "standard_error": 0.07, "cells": 128, "mean_from_the_stack_with_no_layer": 0.047}, "r2SCAN": {"vacuum_step_hafnia_less_silica_eV": -1.417, "slab_gap_eV": 3.64, "highest_filled_state_shares": {"O": 0.96, "Si": 0.0, "Hf": 0.04, "Y": 0.0, "Ti": 0.0}, "lowest_empty_state_shares": {"O": 0.24, "Si": 0.0, "Hf": 0.03, "Y": 0.02, "Ti": 0.7}, "threshold_shift_V": -0.175, "largest_force_left_eV_per_angstrom": 0.066, "dopants": {"Ti": {"effective_coordination_number": 4.32, "oxygen_bond_angstrom": 1.888, "share_of_its_oxygens_on_Si": 0.22, "share_of_its_oxygens_on_Hf": 0.67}, "Y": {"effective_coordination_number": 4.75, "oxygen_bond_angstrom": 2.25, "share_of_its_oxygens_on_Si": 0.37, "share_of_its_oxygens_on_Hf": 0.78}}, "Si_O_Si_bridges": 41, "oxygens_on_one_Si": 14, "O_O_bonds": 0}, "structure_from_the_learned_potentials": {"cell_angstrom": [10.5, 10.5, 29.0], "elements": "O O O Si O Si O Si O O O Si Si O Si O Si O O Si O O O Si Si O O O Si Si O Si O Si O Si O Si O Si O O Si O Si O O O O Si O O O O O O O O O O Si O Si O Si O O O O O Si O O O O O Hf O Hf Hf Hf Hf O O O O Hf O O Hf O O Hf O O Hf O O Hf O O O Hf O O O O Hf O Hf Hf O O O Hf O Hf O Hf O Hf O O Hf O O O O O O O O O O Hf Hf O Hf O Hf O O Hf O O Y O O O Y Ti O O O Y O Y Y O Ti O O Y O O", "tags": "000101100101110000010110110111000110101010011011010010101100001101010001111121112211212122222212221121112121221222111212111222212112112122122112111111111111111111111", "positions_angstrom": [[5.747, 2.725, 7.575], [1.735, 3.892, 5.606], [0.318, 4.396, 7.753], [6.197, 3.132, 9.062], [6.294, 5.914, 7.435], [4.57, 1.877, 13.294], [10.28, 3.944, 10.277], [0.259, 4.372, 6.126], [9.318, 0.576, 5.345], [0.883, 6.904, 14.786], [5.131, 6.697, 5.339], [0.343, 8.465, 11.853], [0.823, 4.762, 9.263], [8.218, 2.696, 11.46], [8.843, 1.992, 6.005], [10.344, 5.91, 5.722], [7.461, 5.685, 8.537], [9.013, 8.357, 5.985], [1.593, 8.544, 7.709], [6.136, 7.487, 10.679], [6.5, 4.325, 5.384], [5.454, 8.79, 9.897], [9.459, 9.059, 12.467], [5.953, 2.95, 5.986], [1.383, 7.952, 9.211], [4.892, 6.711, 11.328], [3.918, 0.04, 8.572], [0.889, 6.424, 9.222], [1.354, 6.279, 13.338], [4.153, 8.929, 8.919], [9.634, 3.344, 5.515], [9.035, 6.769, 6.187], [1.346, 0.962, 8.377], [9.782, 2.55, 10.97], [3.35, 2.886, 12.737], [6.416, 5.857, 5.806], [0.374, 8.715, 10.232], [2.049, 9.017, 6.226], [6.549, 1.702, 9.766], [10.226, 0.905, 8.408], [7.146, 6.592, 9.824], [4.352, 7.884, 7.678], [3.193, 3.701, 6.334], [2.27, 4.392, 9.808], [7.348, 0.03, 15.283], [0.735, 9.336, 5.369], [2.907, 8.306, 9.841], [4.17, 0.29, 13.485], [9.304, 1.963, 7.574], [7.016, 1.632, 11.301], [8.743, 6.346, 7.759], [9.842, 10.011, 7.681], [0.485, 10.46, 17.88], [4.4, 3.028, 5.421], [6.987, 8.119, 11.905], [3.531, 5.275, 6.815], [5.162, 3.922, 9.962], [10.441, 2.071, 12.395], [7.236, 1.981, 5.67], [2.794, 10.474, 6.334], [9.833, 9.723, 6.081], [7.792, 6.409, 5.231], [7.868, 9.333, 12.497], [7.525, 0.151, 11.655], [3.943, 6.858, 6.442], [9.873, 1.27, 9.949], [7.516, 4.09, 8.854], [0.346, 6.84, 12.178], [2.828, 7.73, 5.628], [3.059, 2.506, 7.457], [2.815, 0.906, 7.686], [5.824, 2.046, 12.311], [5.474, 0.98, 18.524], [5.808, 0.156, 15.96], [0.494, 2.54, 17.757], [1.922, 9.566, 16.121], [0.482, 5.705, 23.338], [2.209, 3.012, 19.984], [10.005, 5.14, 15.132], [2.014, 4.272, 18.044], [2.233, 8.369, 22.234], [7.481, 5.706, 23.338], [7.759, 10.394, 19.152], [4.725, 2.611, 14.745], [7.482, 6.958, 21.755], [5.715, 2.898, 20.186], [9.231, 8.369, 22.237], [0.352, 4.967, 19.297], [7.479, 4.234, 21.951], [5.728, 3.118, 22.24], [0.48, 9.484, 21.951], [9.23, 4.558, 23.766], [7.482, 0.453, 23.344], [7.479, 1.707, 21.763], [2.586, 1.422, 15.613], [0.481, 0.452, 23.345], [5.736, 9.806, 23.766], [2.231, 4.555, 23.768], [2.367, 3.208, 14.572], [5.576, 5.343, 16.329], [7.484, 9.486, 21.947], [5.978, 8.45, 19.973], [7.491, 7.223, 19.685], [8.816, 6.826, 15.499], [5.726, 1.75, 23.717], [0.431, 2.72, 15.151], [2.229, 6.998, 23.706], [0.578, 6.927, 19.568], [5.731, 7.0, 23.708], [3.98, 5.705, 23.336], [9.351, 3.906, 18.139], [3.978, 4.232, 21.948], [9.229, 9.804, 23.769], [9.233, 1.748, 23.717], [3.802, 10.043, 15.466], [9.299, 7.91, 20.043], [6.325, 9.667, 17.995], [2.228, 1.745, 23.719], [7.391, 6.044, 16.69], [5.728, 4.56, 23.762], [3.974, 1.96, 19.582], [2.696, 6.107, 18.134], [8.017, 5.531, 18.632], [2.229, 3.115, 22.243], [0.481, 6.957, 21.753], [3.981, 6.958, 21.753], [2.234, 9.803, 23.764], [0.321, 4.876, 16.884], [9.233, 6.998, 23.71], [9.181, 2.705, 19.95], [2.042, 8.245, 20.023], [0.481, 1.705, 21.761], [2.895, 6.335, 12.887], [7.56, 2.736, 17.903], [9.229, 3.117, 22.242], [2.223, 9.231, 18.234], [3.978, 1.706, 21.761], [5.734, 8.369, 22.234], [2.797, 4.52, 15.936], [3.983, 0.452, 23.344], [3.986, 9.485, 21.95], [4.138, 9.046, 17.38], [7.315, 1.743, 19.605], [0.481, 4.232, 21.951], [8.031, 9.772, 16.542], [3.7, 8.382, 12.478], [1.68, 9.012, 12.546], [10.234, 0.285, 15.148], [3.842, 3.163, 17.953], [5.652, 2.969, 16.685], [9.486, 2.238, 14.001], [6.937, 7.696, 17.732], [4.023, 8.249, 14.668], [2.681, 0.413, 19.241], [3.667, 6.526, 16.224], [7.843, 1.48, 14.758], [10.173, 8.656, 15.988], [0.6, 1.362, 19.589], [1.082, 4.689, 13.655], [0.852, 1.01, 16.311], [8.974, 3.892, 13.877], [0.586, 7.865, 17.819], [3.733, 4.703, 11.239], [8.428, 4.374, 16.317], [7.377, 9.486, 14.029]]}, "structure_after_r2SCAN": {"cell_angstrom": [10.5, 10.5, 29.0], "elements": "O O O Si O Si O Si O O O Si Si O Si O Si O O Si O O O Si Si O O O Si Si O Si O Si O Si O Si O Si O O Si O Si O O O O Si O O O O O O O O O O Si O Si O Si O O O O O Si O O O O O Hf O Hf Hf Hf Hf O O O O Hf O O Hf O O Hf O O Hf O O Hf O O O Hf O O O O Hf O Hf Hf O O O Hf O Hf O Hf O Hf O O Hf O O O O O O O O O O Hf Hf O Hf O Hf O O Hf O O Y O O O Y Ti O O O Y O Y Y O Ti O O Y O O", "tags": "000101100101110000010110110111000110101010011011010010101100001101010001111121112211212122222212221121112121221222111212111222212112112122122112111111111111111111111", "positions_angstrom": [[5.747, 2.725, 7.575], [1.735, 3.892, 5.606], [0.318, 4.396, 7.753], [6.194, 3.147, 9.054], [6.294, 5.914, 7.435], [4.59, 1.999, 13.214], [10.312, 3.986, 10.261], [0.259, 4.372, 6.126], [9.318, 0.576, 5.345], [0.925, 7.055, 14.693], [5.131, 6.697, 5.339], [0.376, 8.58, 11.815], [0.839, 4.798, 9.245], [8.254, 2.764, 11.416], [8.843, 1.992, 6.005], [10.344, 5.91, 5.722], [7.461, 5.685, 8.537], [9.013, 8.357, 5.985], [1.593, 8.544, 7.709], [6.188, 7.538, 10.669], [6.5, 4.325, 5.384], [5.471, 8.819, 9.877], [9.508, 9.15, 12.489], [5.953, 2.95, 5.986], [1.382, 7.978, 9.212], [4.953, 6.784, 11.346], [3.918, 0.04, 8.572], [0.868, 6.46, 9.222], [1.405, 6.41, 13.267], [4.162, 8.933, 8.91], [9.634, 3.344, 5.515], [9.035, 6.769, 6.187], [1.346, 0.962, 8.377], [9.813, 2.592, 10.938], [3.363, 2.982, 12.642], [6.416, 5.857, 5.806], [0.376, 8.796, 10.19], [2.049, 9.017, 6.226], [6.559, 1.726, 9.753], [10.226, 0.905, 8.408], [7.161, 6.605, 9.815], [4.352, 7.884, 7.678], [3.193, 3.701, 6.334], [2.3, 4.448, 9.757], [7.365, 0.178, 15.206], [0.735, 9.336, 5.369], [2.917, 8.307, 9.836], [4.187, 0.422, 13.419], [9.304, 1.963, 7.574], [7.059, 1.695, 11.277], [8.743, 6.346, 7.759], [9.842, 10.011, 7.681], [0.505, 10.663, 17.774], [4.4, 3.028, 5.421], [7.079, 8.189, 11.85], [3.531, 5.275, 6.815], [5.167, 3.96, 9.938], [10.494, 2.126, 12.347], [7.236, 1.981, 5.67], [2.794, 10.474, 6.334], [9.833, 9.723, 6.081], [7.792, 6.409, 5.231], [7.914, 9.415, 12.472], [7.584, 0.222, 11.617], [3.943, 6.858, 6.442], [9.883, 1.293, 9.941], [7.516, 4.09, 8.854], [0.393, 6.952, 12.106], [2.828, 7.73, 5.628], [3.059, 2.506, 7.457], [2.815, 0.906, 7.686], [5.873, 2.137, 12.275], [5.493, 1.194, 18.428], [5.833, 0.327, 15.872], [0.508, 2.743, 17.65], [1.933, 9.73, 16.015], [0.484, 5.954, 23.205], [2.217, 3.236, 19.862], [10.006, 5.315, 15.007], [2.022, 4.475, 17.926], [2.236, 8.619, 22.1], [7.483, 5.955, 23.205], [7.805, 10.653, 19.044], [4.732, 2.771, 14.647], [7.485, 7.208, 21.621], [5.714, 3.154, 20.053], [9.234, 8.618, 22.103], [0.36, 5.186, 19.157], [7.482, 4.484, 21.817], [5.731, 3.368, 22.107], [0.483, 9.734, 21.817], [9.232, 4.807, 23.632], [7.485, 0.703, 23.211], [7.482, 1.957, 21.629], [2.628, 1.587, 15.564], [0.484, 0.702, 23.211], [5.738, 10.056, 23.632], [2.234, 4.805, 23.634], [2.406, 3.359, 14.489], [5.607, 5.521, 16.21], [7.486, 9.736, 21.814], [6.015, 8.697, 19.827], [7.498, 7.402, 19.559], [8.84, 7.023, 15.365], [5.729, 2.0, 23.583], [0.487, 2.864, 15.059], [2.232, 7.248, 23.572], [0.584, 7.141, 19.446], [5.734, 7.25, 23.575], [3.982, 5.955, 23.203], [9.367, 4.121, 18.007], [3.98, 4.482, 21.815], [9.232, 10.054, 23.635], [9.235, 1.998, 23.583], [3.826, 10.202, 15.399], [9.291, 8.108, 19.909], [6.368, 9.872, 17.936], [2.231, 1.995, 23.586], [7.412, 6.259, 16.556], [5.731, 4.809, 23.629], [3.982, 2.18, 19.457], [2.708, 6.303, 18.03], [8.051, 5.745, 18.49], [2.232, 3.365, 22.11], [0.483, 7.207, 21.62], [3.984, 7.208, 21.62], [2.236, 10.053, 23.63], [0.342, 5.072, 16.744], [9.236, 7.248, 23.577], [9.186, 2.953, 19.83], [2.045, 8.463, 19.906], [0.483, 1.955, 21.628], [2.945, 6.475, 12.835], [7.578, 2.954, 17.77], [9.232, 3.367, 22.109], [2.237, 9.443, 18.134], [3.981, 1.956, 21.628], [5.736, 8.619, 22.101], [2.83, 4.692, 15.83], [3.986, 0.702, 23.21], [3.988, 9.735, 21.816], [4.146, 9.262, 17.3], [7.319, 1.991, 19.482], [0.484, 4.482, 21.818], [8.074, 9.946, 16.46], [3.744, 8.511, 12.425], [1.722, 9.141, 12.475], [10.258, 0.466, 15.046], [3.859, 3.373, 17.837], [5.663, 3.174, 16.582], [9.532, 2.345, 13.932], [6.939, 7.892, 17.613], [4.056, 8.405, 14.606], [2.684, 0.633, 19.133], [3.711, 6.695, 16.129], [7.867, 1.607, 14.646], [10.215, 8.834, 15.854], [0.604, 1.581, 19.472], [1.129, 4.825, 13.566], [0.876, 1.194, 16.214], [9.038, 4.005, 13.77], [0.588, 8.068, 17.706], [3.76, 4.808, 11.184], [8.444, 4.586, 16.184], [7.369, 9.592, 13.981]]}, "run_times": ["melt and quench of 2 cells with the learned potential PET-MAD, 64 runs (165 atoms): 2,120 to 9,281 s each on 4 vCPUs (AMD EPYC, Intel Xeon).", "r²SCAN relaxation, 128 runs (165 atoms): 113 to 1,138 s each on 16 vCPUs (AMD EPYC, Intel Xeon).", "HSE06 single point, 4 runs (165 atoms): 720 to 931 s each on 16 vCPUs (Intel Xeon)."]}